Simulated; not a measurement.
{"formula": "La2Ni3PtGa4", "space_group": "P-4m2", "property": "electric field gradients and quadrupole couplings", "method": {"name": "r²SCAN", "program": "our DFT code", "known_error": "These runs use our DFT code's usual PAW data, as the ground state did."}, "notes": ["The gradients are for atoms at rest. Vzz is the tensor's principal value of largest size. A coupling is the size of eQVzz/h, for the isotope's tabulated quadrupole moment Q (Stone, IAEA, INDC(NDS)-0833, 2021). A site's number counts its element's sites in the structure's order.", "Spin–orbit coupling is left out, which can move the gradients at and beside Pt. In our tests it moved some heavy elements' by next to nothing, and Bi's in Bi₂Se₃ by over half.", "We haven't compared a gradient at Pt with measurement, so the known error doesn't cover it.", "The gradients are those of the magnetic state, whose order, uneven filling of the orbitals or slight distortion can give a site a gradient or an asymmetry that the structure's symmetry forbids. Where it makes a site's atoms differ, the largest is given. An NQR line leaves out the hyperfine field of that order, which would split it."], "caution": "Some of these results are doubtful; see the notes after them.", "values": {"sites": {"La": {"Vzz_1e21_V_per_m2": 2.75, "asymmetry": 0.35, "isotope": "139La", "quadrupole_coupling_size_MHz": 13.7, "highest_NQR_line_MHz": 2.9}, "Ni1": {"Vzz_1e21_V_per_m2": -2.71, "asymmetry": 0.0, "isotope": "61Ni", "quadrupole_coupling_size_MHz": 10.6, "highest_NQR_line_MHz": 5.31}, "Ni2": {"Vzz_1e21_V_per_m2": -1.69, "asymmetry": 0.01, "isotope": "61Ni", "quadrupole_coupling_size_MHz": 6.61, "highest_NQR_line_MHz": 3.31}, "Pt": {"Vzz_1e21_V_per_m2": 6.09, "asymmetry": 0.0, "Vzz_axis": "along c"}, "Ga1": {"Vzz_1e21_V_per_m2": -2.91, "asymmetry": 0.0, "isotope": "69Ga", "quadrupole_coupling_size_MHz": 12.0, "highest_NQR_line_MHz": 6.02}, "Ga2": {"Vzz_1e21_V_per_m2": -2.92, "asymmetry": 0.0, "isotope": "69Ga", "quadrupole_coupling_size_MHz": 12.1, "highest_NQR_line_MHz": 6.04}, "Ga3": {"Vzz_1e21_V_per_m2": -3.03, "asymmetry": 0.98, "isotope": "69Ga", "quadrupole_coupling_size_MHz": 12.5, "highest_NQR_line_MHz": 7.21}}}, "structure": {"cell": {"a": 4.207, "c": 10.082}, "sites": [["La", "2g", 0, 0.5, 0.2552], ["Ni", "1a", 0, 0, 0], ["Ni", "2g", 0, 0.5, 0.6261], ["Pt", "1b", 0.5, 0.5, 0], ["Ga", "1c", 0.5, 0.5, 0.5], ["Ga", "1d", 0, 0, 0.5], ["Ga", "2g", 0, 0.5, 0.8664]], "relaxed_in": "r²SCAN", "starting_structure": "a calculated one from the Alexandria database"}, "ground_state": {"method": "r²SCAN", "program": "our DFT code", "energy_above_hull_meV_per_atom": 32, "magnetic_order": "antiferromagnetic", "kind_of_order_is_decided_in_this_method": false}, "notes_on_the_results": {"notes": ["By Löwdin's projections in our DFT code, Pt's d orbitals hold 8.97 electrons, and dxy + dx²−y² − (dxz + dyz)/2 − dz² is −0.06, with z along the axis of Vzz. These counts move charge from anions to cations, so they compare only between sites with like neighbours, and to about 0.03 electron. A positive imbalance makes Vzz more positive, but uneven p orbitals, which aren't counted, often outweigh it.", "The gradient at Pt is what is left of large parts that cancel.", "The gradient at Ni1 and Ni2 is less sure than the known error says. In our repeats of gradients over 0.3 × 10²¹ V/m² that passed our other checks, our DFT code's and VASP's sizes differed by over a quarter at 17 of 48 sites of Ni, against 4% of the sites of most other elements.", "At La, Ni1, Ni2, Ga1, Ga2 and Ga3, a coarser mesh of k-points may change the gradient by up to a quarter, or by 0.04 × 10²¹ V/m² where it is small.", "Where the asymmetry is near 1, Vzz's sign and axis say little.", "The remaining notes are on the crystal's structure and ground state.", "The magnetic order is undecided, since the lowest states are too close to rank with confidence. DFT often gives a metal weak moments that the real one lacks, so this one's may not be real."]}, "run_times": {"this_property": ["Our DFT code, r²SCAN single point with electric field gradients (20 atoms, 512 k-points, spin-polarised): 8.0 min on 16 vCPUs (Intel Xeon).", "Our DFT code, r²SCAN single point with electric field gradients on a coarser k-mesh as a check (20 atoms, 243 k-points, spin-polarised): 4.9 min on 4 vCPUs (Intel Xeon).", "Our DFT code, r²SCAN single point (20 atoms, 288 k-points, spin-polarised): 2.8 min on 16 vCPUs (AMD EPYC).", "Together these used 3.2 vCPU-hours."]}}